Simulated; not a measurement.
{"formula": "Na2MnBr6", "space_group": "P2_1/c", "property": "effective masses", "method": {"name": "r²SCAN+U+rVV10 without spin–orbit coupling or phonons, as the bare bands' conductivity masses, averaged over each edge's carriers at 300 K", "program": "The DFT code and BoltzTraP2 26.3.1", "known_error": "We have no test on magnets, whose masses depend strongly on the functional and the U."}, "notes": ["A carrier's mass is the harmonic mean over directions.", "The distance to the next band is the least at one k-point, among the states within 0.1 eV of the edge.", "A density-of-states mass is that of one band with both spins which would hold as many carriers.", "The moments are held in their order, which a real crystal may have lost at 300 K. Another order, even of nearly the same energy, can halve or double a heavy mass.", "These masses can depend strongly on the U, and with the same U two codes differed by a quarter in one of our tests. Real carriers in such a crystal may hop as small polarons, which are left out.", "Coordinates of k are in the reciprocal axes of the conventional cell.", "The remaining notes are on the crystal's structure and ground state.", "In our tests on five chlorides and bromides, the gap in r²SCAN with a U was up to 1.5 eV too narrow.", "r²SCAN+U+rVV10 can choose the wrong magnetic order, or give one to a crystal that really has none."], "caution": "Some of these results are doubtful; see the notes after them.", "structure": {"cell": {"a": 6.775, "b": 7.109, "c": 11.84, "beta": 123.87}, "sites": [["Na", "4e", 0.2906, 0.0915, 0.7582], ["Mn", "2a", 0, 0, 0], ["Br", "4e", 0.1313, 0.0165, 0.2416], ["Br", "4e", 0.2288, 0.7045, 0.0484], ["Br", "4e", 0.352, 0.1892, 0.0547]], "relaxed_in": "r²SCAN+U+rVV10 (U = 1.7 eV on Mn)", "starting_structure": "a calculated one from the Alexandria database"}, "values": {"electron_mass_mₑ": 1.8, "electron_masses_by_direction_mₑ": {"along b": 1.6, "normal to the ab plane": 1.7, "along a": 2.2}, "electron_density_of_states_mass_mₑ": 1.8, "effective_density_of_conduction_states_at_300_K_per_cm3": 6.1e+19, "conduction_bottom_at": "zone-boundary point k = (0.5, 0.5, −0.5)", "distance_to_the_next_conduction_band_of_its_spin_eV": 0.0, "distance_to_the_conduction_bottom_of_the_other_spin_eV": 2.35, "hole_mass_mₑ": 2.7, "hole_masses_by_direction_mₑ": {"at 13° from c": 1.7, "along b": 3.2, "at 13° from the normal to the bc plane": 4.6}, "hole_density_of_states_mass_mₑ": 2.6, "effective_density_of_valence_states_at_300_K_per_cm3": 1.1e+20, "valence_top_at": "Γ", "distance_to_the_next_valence_band_of_its_spin_eV": 0.0, "distance_to_the_valence_top_of_the_other_spin_eV": 0.09}, "ground_state": {"method": "r²SCAN+U+rVV10", "program": "dft", "energy_above_hull_meV_per_atom": 71, "magnetic_order": "ferromagnetic"}, "notes_on_the_results": {"notes": ["Two bands of one spin meet at the conduction bottom, to within 5 meV.", "The gap of these bands, 0.57 eV, is well under HSE06's, 1.07, but HSE06 can overstate the gaps of such compounds, so either may be the nearer.", "The real crystal may be a metal, without these band edges."]}, "run_times": {"this_property": ["r²SCAN+U+rVV10 single point with band energies, 7 runs (18 atoms, 128 k-points, spin-polarised): from 28 s (bands at 1 k-point) to 2.1 min (bands at 260 k-points) on 16 vCPUs (Intel Xeon), summing to 9.1 min.", "BoltzTraP2, band interpolation and Boltzmann transport (18 atoms, 22 bands, 590 irreducible k-points): 26 s on 4 vCPUs (AMD EPYC).", "Together these used 2.5 vCPU-hours."]}}